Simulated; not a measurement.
{"formula": "Au7P10I", "space_group": "P-62m", "property": "relaxed structure and formation energy", "method": {"name": "r²SCAN", "program": "dft", "known_error": "On compounds other than oxides and halides in our tests, it missed measured formation enthalpies by 0.06 eV per atom and volumes by 1.6% on average. Its competing phases and elements may have used any of our builds. Put on one zero, their energies agreed within 0.13 meV per atom in nine of ten, but about one magnetic run in fifty ended in another state."}, "notes": ["A learned potential took the relaxation's first steps, and DFT finished it. No distortion of lower symmetry was looked for, except any that an order of spins or orbitals brings, so the crystal may be unstable against one.", "The values with spin–orbit coupling rest on a further run, with no atom moved. All the others leave it out.", "The hull is built from a list of measured and predicted phases of these elements, in the same method. Most of those were relaxed by a learned potential and then loosely by DFT, which in a few left the potential's cell as it was.", "In our tests the cohesive energies of 22 transition metals missed by 0.4 eV per atom on average, and a compound carries its elements' errors in proportion.", "A label such as Au1 counts that element's sites, in the structure's order.", "The formation energy is relative to fcc Au, black P (measured enthalpies usually start from red P or else from white P, which lies higher) and solid I₂.", "A real form can lie above another if it is made at high pressure or temperature. DFT can also misrank two forms, as r²SCAN puts rutile above anatase, and hcp Co above bcc."], "caution": "Some of these results are doubtful; see the notes after them.", "values": {"formation_energy_eV_per_atom": -0.177, "energy_above_hull_meV_per_atom": 15, "cohesive_energy_eV_per_atom": 3.46, "band_gap_eV": 0.71, "gap_is_direct": false, "least_direct_gap_eV": 0.84, "density_g_per_cm3": 7.96, "volume_Å3_per_atom": 21.04, "magnetic_order": "none", "formation_energy_with_spin_orbit_eV_per_atom": -0.175, "band_gap_with_spin_orbit_eV": 0.67, "least_direct_gap_with_spin_orbit_eV": 0.75, "dimensions_of_bonding": 3, "is_polar": false, "nearest_neighbours_Å": {"P–P": 2.21, "Au–P": 2.32, "Au–I": 3.06}, "neighbours": {"Au1": "2 P at 2.32 Å (180° apart), 3 Au at 3.59 Å and 3 I at 3.59 Å", "Au2": "3 P at 2.35 Å and 1 I at 3.06 Å [AuP₃I, with angles of 97 and 119°]", "Au3": "2 P at 2.34 Å (158° apart)", "P1": "3 P at 2.21 Å and 1 Au at 2.32 Å", "P2": "2 P at 2.21 Å and 2 Au at 2.34 and 2.35 Å", "I": "8 Au (2 at 3.06 and 6 at 3.59 Å, the nearest two 180° apart)"}, "shortest_distances_of_other_pairs_Å": {"Au–Au": 3.16}, "lowest_mixture_of_other_formulas": [{"formula": "Au2P3", "space_group": "C2/m", "share_of_atoms": 0.778, "formation_energy_eV_per_atom": -0.166, "structure_is_from": "the Materials Project"}, {"formula": "AuP", "space_group": "Imma", "share_of_atoms": 0.156, "formation_energy_eV_per_atom": -0.157, "structure_is_from": "Alexandria"}, {"formula": "PI5", "space_group": "Pbcm", "share_of_atoms": 0.067, "formation_energy_eV_per_atom": -0.098, "structure_is_by_analogy": true}], "energy_above_that_mixture_meV_per_atom": -17}, "measured": ["Measured: volume 20.36 Å³/atom (diffraction)."], "structure": {"cell": {"a": 6.224, "c": 11.288}, "sites": [["Au", "2c", "1/3", "2/3", 0], ["Au", "2e", 0, 0, 0.2711], ["Au", "3g", 0.448, 0, 0.5], ["P", "4h", "1/3", "2/3", 0.2058], ["P", "6i", 0.3749, 0, 0.2967], ["I", "1a", 0, 0, 0]], "relaxed_in": "r²SCAN", "before_relaxation": {"source": "a calculated one from the Materials Project", "space_group": "P-62m", "cell": {"a": 6.266, "c": 11.401}, "sites": [["Au", "2c", "1/3", "2/3", 0], ["Au", "2e", 0, 0, 0.2692], ["Au", "3g", 0.4545, 0, 0.5], ["P", "4h", "1/3", "2/3", 0.2061], ["P", "6i", 0.3766, 0, 0.2969], ["I", "1a", 0, 0, 0]]}}, "notes_on_the_results": {"notes": ["Through its 2 P and 3 I, Au1 shares edges with 3 Au, and corners with 15 Au (Au–I–Au 90 to 180°). Through its 3 P and 1 I, Au2 shares corners with 10 Au (Au–P/I–Au 90 to 180°). Through its 2 P, Au3 shares corners with 2 Au (Au–P–Au 108°).", "The crystal lies 15 meV per atom above another structure of this formula, a measured one (COD 2105398) in space group P-31m. That structure has a formation energy of −0.193 eV per atom and 20.9 Å³ per atom, and is listed with 18 atoms in its primitive cell. On its own mesh of k-points, that structure's gap is 0.7 eV in r²SCAN (a full calculation, which looks between those k-points, may find it up to 1 eV narrower, or closed).", "The relaxed crystal is itself among the listed phases, one from the Materials Project, and the Materials Project or the COD lists a sample in its space group.", "No moments survive from a start with parallel spins.", "The band gap is indirect, from L to M. At their nearest, the two edges' k-points lie 0.28 Å⁻¹ apart. The least direct gap lies at M.", "In our tests on compounds of Rh, Ir, Pd, Pt or Au with oxygen or a halogen, so narrow a gap in r²SCAN was typically 45 to 65% narrower than HSE06's, which may itself be too wide."]}, "run_times": {"relaxation_and_ground_state": ["r²SCAN single point, 3 runs (18 atoms): from 11 s (48 k-points) to 22 s (32 k-points, spin-polarised) on 4 vCPUs (AMD EPYC), summing to 50 s.", "r²SCAN relaxation (18 atoms, 75 k-points, 7 steps): 12 s on 16 vCPUs (AMD EPYC).", "r²SCAN single point with band energies, 2 runs (18 atoms, 75 k-points): 14 s (bands at 33 k-points) and 15 s (bands at 56 k-points) on 16 vCPUs (AMD EPYC).", "r²SCAN+SOC single point with band energies (18 atoms, 48 k-points, bands at 9 k-points): 22 s on 16 vCPUs (AMD EPYC).", "Together these used 20 vCPU-minutes."]}}